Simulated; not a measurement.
{"formula": "BiCuO2", "space_group": "P2_1/m", "property": "point defect", "of": {"defect": "interstitial O"}, "method": {"name": "r²SCAN+rVV10 supercell at one k-point, searched from several starting structures in PBEsol, corrected for its size, and set against HSE06's band edges", "program": "VASP 6.6.1, with our DFT code for the band edges and the permittivity, and pydefect 0.10.1 for the correction"}, "notes": ["Charges from 0 to −2 were calculated, in a supercell of 64 atoms whose images lie 9.7 Å apart. There, at one mean-value k-point, away from Γ, VASP relaxed eleven defect structures with PBEsol, and then, with r²SCAN+rVV10, the best at each charge that the defect held. A relaxation stops, often at its first step in the second functional, once it is predicted to gain under 4 meV more in the first or 8 meV in the second, and that gain is counted. One that runs out of steps may have up to 50 meV left. The size correction (after Kumagai and Oba) uses a static permittivity of 7 to 37 by axis.", "Each charge's spin was chosen at a k-point that splits degenerate levels, and in PBEsol unless another came close there, so a higher one may be the true one. Only its likeliest places were calculated, so a lower one may have been missed. Only the nearest neighbours are listed, so longer bonds may be left out.", "The remaining notes are on the crystal's structure and ground state.", "r²SCAN binds monovalent Cu in oxides too weakly against divalent Cu and the metal, by about 0.1 eV for each Cu atom in our test against measurement. So it makes Cu₂O unstable against CuO and Cu, though the real one is stable.", "r²SCAN+rVV10 puts Cu's and Ag's filled d levels too high, so such a compound's gap is typically 0.8 to 1.5 eV too narrow, and can close."], "caution": "Some of these results are doubtful; see the notes after them.", "structure": {"cell": {"a": 6.019, "b": 3.559, "c": 6.624, "beta": 117.71}, "sites": [["Bi", "2e", 0.0864, 0.25, 0.2723], ["Cu", "2e", 0.4667, 0.25, 0.8393], ["O", "2e", 0.1248, 0.25, 0.6964], ["O", "2e", 0.7994, 0.25, 0.9205]], "relaxed_in": "r²SCAN+rVV10", "starting_structure": "a calculated one from the Materials Project"}, "values": {"host_band_gap_eV": 1.83, "stable_charges": null, "transition_levels": [{"charges": "0/-1", "above_valence_band_eV": null, "below_conduction_band_eV": null}, {"charges": "-1/-2", "above_valence_band_eV": 1.16, "below_conduction_band_eV": 0.68}], "formation_energy_with_fermi_level_at_valence_band_top_eV": {"0": null, "-1": 1.88, "-2": 3.03}, "formation_energy_with_fermi_level_in_mid_gap_eV": null, "growth_for_these_energies": {"favours_the_defect": "most", "chemical_potentials_from_elements_at_0_K_eV": {"O": -1.6}, "in_equilibrium_with": ["the phases into which the crystal would decompose, in its place", "elemental Cu", "solid CuO from the Materials Project"]}, "opposite_growth": {"chemical_potentials_from_elements_at_0_K_eV": {"O": -1.78}, "in_equilibrium_with": ["the phases into which the crystal would decompose, in its place", "elemental Cu", "solid Bi₂CuO₄ from the Materials Project", "solid Bi₂O₃ from the Materials Project"], "adds_to_formation_energy_eV": 0.17}, "unpaired_electrons": {"0": 2, "-1": 1, "-2": 0}}, "ground_state": {"method": "r²SCAN+rVV10", "program": "our DFT code", "energy_above_hull_meV_per_atom": 63, "magnetic_order": "none"}, "notes_on_the_results": {"notes": ["Aligned by the mean electrostatic potential, HSE06's valence-band top lies 0.66 eV below r²SCAN+rVV10's, and its conduction-band bottom 0.21 eV above r²SCAN+rVV10's, whose gap is 0.96 eV with the supercell's settings. These values leave out spin–orbit coupling, which narrows the ground state's gap by 0.07 eV. Unless it is said below, a deep level stays put while those edges move, so its depth changes by that edge's shift.", "At a charge of −2, it has 3 Bi at 2.34 to 2.55 Å, 3 Cu at 2.47 to 2.82 Å and 1 O at 2.74 Å. At a charge of −1, with one unpaired electron and 72% of the atoms' spin on two Cu and one O, it has 2 Cu at 2.04 Å and 1 Bi at 2.42 Å. At a charge of 0, with two unpaired electrons and 66% of the atoms' spin on two Cu and one O, it has 2 Cu at 1.98 Å and 1 Bi at 2.51 Å.", "These energies put the crystal 63 meV per atom above its competing phases of other formulas, so it is taken as level with them, which narrows the chemical potentials' range or fixes them. From its element at 0 K, whatever else that would form, it costs 1.61 eV less.", "The following capture's numbers are only for information, and aren't settled, since the energy of one of its two charges isn't. At a charge of −1 the defect can capture a hole from the valence-band top, which frees 1.01 eV. The energy that the atoms then give to phonons is uncertain, since before they move the captured carrier may lie partly in a band, so it isn't given, and nor is what follows from it. Any error in HSE06's gap passes into these energies.", "No run was made at a positive charge, since the search stops where PBEsol shows no level of the defect's own for more holes, so such a state isn't ruled out.", "This method gives each carrier all of its band edge's move from r²SCAN to HSE06, or none of it, though a carrier may really take a part. Carriers that several atoms near the defect share are given none, which may leave the calculated state too low at a charge of 0 and −1. So the energy at a charge of 0 turns on that, and isn't settled. That leaves the list of stable charges and the level (0/−1) unsettled.", "These numbers aren't settled, and are only for information. The charges that came out stable are 0, −1 and −2. With the Fermi level at the valence-band top, the formation energy came out at 0.87 eV at a charge of 0. Counted from the valence-band top, the runs put the level (0/−1) at 1.01 eV. In mid-gap the formation energy came out at 0.87 eV.", "O₂ is taken as no richer than at 1000 K and 1 bar, and all else is at 0 K. With the Fermi level less than 0.31 eV below the conduction-band bottom its energy is below zero, so it would form until it had pushed the Fermi level back. No growth is in equilibrium with so unstable a crystal. Its own atoms' chemical potentials are on average 0.06 eV higher than those that are used, and one element's may be many times that, which would shift the formation energies, but not the levels.", "The remaining notes are on the crystal's structure and ground state.", "Learned potentials relaxed some other structures of this formula and put them higher, and DFT didn't calculate them, so one may still be lower."], "on_the_method": {"known_error": "This sort of defect wasn't checked systematically, but donors' levels deeper than 0.1 eV were 0.4 eV from measured ones on average, and anion vacancies' 0.6 eV; formation energies were 0.5 eV off for Schottky and Frenkel pairs, nearly all in halides, and a like calculation of neutral oxygen vacancies was 0.8 eV off."}}, "run_times": {"this_property": ["Our DFT code, r²SCAN single point, 2 runs (8 atoms): 7 s (80 k-points) and 12 s (288 k-points) on 4 vCPUs (AMD EPYC).", "Our DFT code, r²SCAN single point with band energies, 3 runs (8 atoms, 80 k-points): from 9 s (bands at 42 k-points) to 17 s (bands at 153 k-points) on 4 vCPUs (AMD EPYC), summing to 35 s.", "Our DFT code, HSE06 single point with band energies (8 atoms, 128 k-points, bands at 2 k-points): 60 s on 16 vCPUs (AMD EPYC).", "Our DFT code, r²SCAN single point with band energies (8 atoms, 150 k-points, bands at 4 k-points): 9 s on 4 vCPUs (AMD EPYC).", "Our DFT code, r²SCAN DFPT Γ-point phonons, permittivity and Born charges with their ground state (8 atoms, 180 k-points, further k-points of its own for the field's response): 44 s on 16 vCPUs (AMD EPYC).", "pydefect, finite-size charge corrections, 16 runs: 2 to 10 s each on 4 vCPUs, summing to 58 s.", "Its runs, timed or not, include those on the perfect crystal, and any on an element, but not those behind its hull of competing phases."]}}